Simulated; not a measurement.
{"formula": "Bi2TiO5", "space_group": "Cmc2_1", "property": "second-order optical susceptibility", "method": {"name": "r²SCAN perturbation theory to third order, for the electrons at low frequency with the ions held", "program": "The DFT code, with our own scripts for the figures over directions", "known_error": "In our tests on 17 crystals with gaps over 1.5 eV in r²SCAN, a main entry was typically 15% from the one measured with infrared light and at worst 3 times it, in NaNO₂, and small entries were far rougher."}, "notes": ["The response has local fields but no excitons, and keeps r²SCAN's own gap, which is about 3.1 eV on its k-mesh, though a mesh can miss the band edges.", "d is half of χ⁽²⁾, in Voigt's notation with x, y and z along a, b and c. Symmetry, and Kleinman's at low frequency, gives the entries that aren't listed, and all change sign in the inverted crystal.", "A powder's d is Kurtz and Perry's root mean square over orientations, which ignores phase matching. The largest d is a size, without its sign.", "Where a cation has a lone pair, as Pb, Bi and Sn can, r²SCAN can greatly overstate the polar distortion, as it did in PbTiO₃ and Sn₂P₂S₆.", "The tests that give the known error had no compound of Bi.", "The values leave out spin–orbit coupling.", "The remaining notes are on the crystal's structure and ground state.", "With spin–orbit coupling a gap in r²SCAN is usually too narrow, so it needn't be nearer the real one than the gap without."], "caution": "The crystal's structure or ground state is in some doubt; see the notes after the results.", "structure": {"cell": {"a": 15.939, "b": 5.596, "c": 5.562}, "sites": [["Bi", "8b", 0.1693, 0.2063, 0], ["Ti", "4a", 0, 0.3087, 0.4531], ["O", "4a", 0, 0.4205, 0.7658], ["O", "8b", 0.094, 0.1467, 0.3856], ["O", "8b", 0.2458, 0.0297, 0.7122]], "relaxed_in": "r²SCAN", "starting_structure": "a calculated one from the Materials Project"}, "values": {"powder_d_pm_per_V": 2.77, "largest_d_with_pump_and_harmonic_polarised_alike_pm_per_V": 3.27, "light_polarised_for_that_d": "at θ = 60° from z and φ = 90° from x", "d_pm_per_V": {"d32": -3.26, "d33": 3.16, "d31": -2.52}, "refractive_indices_for_light_polarised": {"along a": 2.263, "along b": 2.254, "along c": 2.251}, "miller_ratio_pm_per_V": 0.041}, "ground_state": {"method": "r²SCAN", "program": "dft", "energy_above_hull_meV_per_atom": 14, "magnetic_order": "none"}, "notes_on_the_results": {"notes": ["Miller's ratio is the powder's d over the cube of the mean linear susceptibility. The run bounds its own numerical error at 0.03 pm/V in an entry of d.", "The remaining notes are on the crystal's structure and ground state.", "Only estimates put some other structures of this formula higher, so one may still be lower. They rest partly on a stored DFT result in the DFT code's r²SCAN+rVV10, shifted by a fit to the scale of the DFT code's r²SCAN, and partly on a structure that a learned potential relaxed, and DFT didn't.", "Without spin–orbit coupling, a wide gap in r²SCAN of an oxide of Bi is typically within about 10% of the measured edge of absorption."]}, "run_times": {"this_property": ["r²SCAN DFPT Raman tensors and χ⁽²⁾ with their ground state (16 atoms, 3×3×3 k-mesh, 5×5×5 k-mesh for the density and further k-points of its own for the field's response): 56 s on 16 vCPUs (AMD EPYC)."]}}